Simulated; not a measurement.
{"formula": "Sc10Ge3As3", "space_group": "P-62m", "property": "Bader charges", "method": {"name": "r²SCAN, with Bader's analysis of the density", "program": "our DFT code", "known_error": "In our tests on over 100 crystals, our DFT code's and VASP's mean charges of an element differed by 0.01 e in the median, and by about 0.3 e at most, in perchlorates, where our DFT code's match a calculation with all the electrons."}, "notes": ["Sites are numbered by element in the order of the structure's list, and are given only where an element's atoms differ by 0.05 e or more.", "A Bader charge is not an oxidation state: in a salt it's usually smaller, and in an alloy it also counts how the atoms share the space.", "Our own script averages the atoms' charges, and gives any maximum of the density on a bond between two like atoms of a non-metal or metalloid to those atoms.", "Electrons between the atoms, as in an electride, count as an atom's unless the density has a maximum there."], "structure": {"cell": {"a": 7.926, "c": 5.806}, "sites": [["Sc", "3f", 0.2445, 0, 0], ["Sc", "3g", 0.7546, 0, 0.5], ["Sc", "4h", "1/3", "2/3", 0.2501], ["Ge", "3f", 0.6107, 0, 0], ["As", "3g", 0.3878, 0, 0.5]], "relaxed_in": "r²SCAN", "starting_structure": "a calculated one from the Alexandria database"}, "values": {"mean_charges_e": {"Sc": 1.34, "Ge": -2.26, "As": -2.08}, "charges_of_unlike_sites_e": {"Sc1": 1.34, "Sc2": 1.29, "Sc3": 1.38}, "mean_basin_volumes_Å3": {"Sc": 13.1, "Ge": 30.6, "As": 29.7}, "electrons_outside_the_atoms_per_formula_unit": 0.35}, "ground_state": {"method": "r²SCAN", "program": "our DFT code", "energy_above_hull_meV_per_atom": 3, "magnetic_order": "none"}, "notes_on_the_results": {"notes": ["The density has maxima away from the nuclei, whose 0.35 electrons per formula unit belong to no atom."]}, "run_times": {"this_property": ["Our DFT code, r²SCAN single point with Bader charges (16 atoms, 441 k-points): 25 s on 16 vCPUs (AMD EPYC)."]}}